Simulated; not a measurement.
{"material": "amorphous SiO₂/largely crystalline HfO₂ with an oxide layer of 75% Ga and 25% Te", "family": "dipole layers between amorphous silica and largely crystalline hafnia", "design": {"dopant": "Te", "codopant": "Ga", "share": 75}, "added_cations_1e14_per_cm2": {"Ga": 5.44, "Te": 1.81}, "method": "Learned potentials made this structure. NEP89 quenched the two films, and PET-MAD relaxed them, and then, with every mass set to 25 u, melted the middle of the stack at 5000 K, held it at 3200 K for 4.5 ps, cooled it to 1400 K in 9 ps and then to 100 K, and relaxed it. r²SCAN at 500 eV (PAW, Γ point, dipole correction) then relaxed it for up to 12 steps, towards 0.12 eV/Å. Atoms tagged 0 stayed where the potentials put them, and those tagged 2 moved as one body. The undoped stacks' and crystalline oxides' values were calculated beforehand in the DFT code, with the same PAW files. A threshold shift is the vacuum step of a blank, which is the same stack with a layer of HfO₂, less this stack's.", "check_against_measurements": "This method missed its check: for six elements, differences between mean shifts were 0.32 V off, where 0.25 was allowed and predicting no change gives 0.44. That supports a large change's direction, and not its size. The other quantities are unchecked. No measured shift was compared for Ga. No measured shift was compared for Te.", "limits": "There is no silicon channel, gate metal or fixed charge, and the layer was put at the interface by hand. The potentials have no explicit long-range electrostatics. PET-MAD's energies favour large dipoles more than r²SCAN's do, so it probably exaggerates differences between layers. The slab's free faces can set its gap. The melt's height is fixed by an assumed volume for each oxide, which the added thickness mostly repeats.", "note": "This is one small glass. Its step scatters from glass to glass by 0.6 to 1.2 V, depending on the layer, so only the mean of many is a prediction. A state's shares are as the DFT code divides it among the atoms, and another division would give other shares.", "zero_of_the_shifts": "The blank only adds HfO₂ to HfO₂, which should shift nothing, yet its vacuum step lies 0.26 ± 0.05 V from that of the stack with no layer, for an unknown cause. So the zero of these shifts is unsure by about that much, and those from the blank were mostly more negative than the measured ones. This layer's mean shift is negative from the blank and positive from the stack with no layer, so the calculation doesn't show which way it moves a threshold.", "threshold_shift_of_all_cells_V": {"mean": -0.071, "standard_error": 0.067, "cells": 128, "mean_from_the_stack_with_no_layer": 0.193}, "r2SCAN": {"vacuum_step_hafnia_less_silica_eV": -1.652, "slab_gap_eV": 3.827, "highest_filled_state_shares": {"Si": 0.0, "O": 0.95, "Hf": 0.01, "Ga": 0.04, "Te": 0.0}, "lowest_empty_state_shares": {"Si": 0.0, "O": 0.44, "Hf": 0.07, "Ga": 0.04, "Te": 0.45}, "threshold_shift_V": 0.385, "largest_force_left_eV_per_angstrom": 0.111, "dopants": {"Ga": {"effective_coordination_number": 3.99, "oxygen_bond_angstrom": 1.855, "share_of_its_oxygens_on_Si": 0.39, "share_of_its_oxygens_on_Hf": 0.33}, "Te": {"effective_coordination_number": 2.96, "oxygen_bond_angstrom": 1.878, "share_of_its_oxygens_on_Si": 0.0, "share_of_its_oxygens_on_Hf": 0.5}}, "Si_O_Si_bridges": 44, "oxygens_on_one_Si": 8, "O_O_bonds": 0}, "structure_from_the_learned_potentials": {"cell_angstrom": [10.5, 10.5, 29.0], "elements": "Si O Si O O O O O O Si O O Si O O O Si O O O Si O O O Si O O O O O Si O Si Si Si Si Si Si O O O O O Si Si O O O Si O O Si O Si Si O O Si O Si O O O O Si O O O O O Si O O O O Hf O O O O Hf O O Hf O Hf Hf O O O O O Hf O Hf O Hf O Hf Hf Hf O Hf O Hf O Hf O Hf O O Hf O O Hf O Hf O O O O O O Hf Hf Hf Hf O O O O Hf O O O O O O O O O Hf O O Ga O O O O Ga O Ga O O Ga O O Ga O Te O O O Te Ga", "tags": "110101100111101110000000111110101111000111001001001010011001101110010001122221121222121211112112111212122211222112112211121112211222222211112212111111111111111111111", "positions_angstrom": [[8.776, 4.155, 12.583], [0.343, 1.684, 16.281], [9.562, 9.841, 6.504], [2.598, 1.419, 14.394], [8.583, 8.67, 5.896], [10.086, 3.964, 11.629], [3.912, 2.998, 10.353], [3.155, 3.699, 8.059], [9.185, 4.072, 5.799], [3.649, 4.429, 11.085], [5.945, 1.485, 10.954], [3.822, 1.455, 12.303], [6.456, 7.945, 9.508], [2.905, 9.26, 7.792], [3.025, 8.551, 10.559], [6.406, 3.766, 10.023], [3.644, 9.332, 9.251], [1.441, 1.63, 7.495], [7.373, 2.01, 5.979], [2.531, 6.176, 7.509], [7.741, 3.559, 6.43], [5.068, 5.57, 7.789], [2.299, 7.861, 5.569], [6.284, 1.317, 8.25], [4.356, 1.52, 10.776], [1.216, 2.979, 9.787], [2.255, 9.987, 12.525], [5.003, 4.908, 11.857], [7.45, 0.166, 12.454], [8.574, 0.166, 7.521], [6.622, 9.244, 12.222], [7.752, 3.458, 8.086], [3.385, 8.844, 12.142], [7.065, 2.514, 9.185], [6.383, 5.086, 10.951], [7.451, 1.538, 11.611], [7.122, 0.737, 6.994], [2.515, 6.272, 5.892], [0.587, 4.054, 7.515], [4.975, 9.347, 12.167], [7.978, 2.688, 12.637], [3.438, 5.531, 9.913], [2.121, 0.061, 5.591], [1.067, 1.28, 5.926], [5.322, 9.222, 16.187], [4.037, 5.784, 5.415], [10.129, 0.573, 5.592], [3.794, 0.404, 9.753], [3.575, 5.255, 8.343], [0.416, 9.106, 7.016], [7.693, 5.154, 11.895], [7.108, 8.424, 6.595], [9.237, 4.675, 14.017], [5.492, 5.781, 6.228], [1.964, 9.177, 6.466], [7.092, 8.8, 10.725], [5.068, 8.614, 9.026], [1.657, 3.068, 8.231], [7.347, 8.009, 8.155], [1.02, 3.294, 11.357], [6.311, 6.44, 10.086], [6.373, 9.893, 6.436], [3.158, 7.742, 13.279], [2.248, 4.259, 11.89], [2.348, 1.046, 12.847], [0.985, 2.749, 5.217], [1.237, 5.369, 5.343], [8.188, 1.808, 10.176], [6.233, 7.219, 5.962], [6.572, 4.59, 5.902], [0.334, 4.105, 5.914], [7.155, 8.293, 13.394], [0.396, 4.521, 16.356], [2.297, 8.104, 21.963], [0.534, 3.171, 23.778], [4.046, 6.991, 22.249], [5.791, 5.584, 21.764], [2.064, 1.211, 18.137], [4.052, 9.357, 19.96], [7.55, 0.364, 23.715], [5.714, 0.082, 19.637], [4.042, 3.175, 23.776], [0.54, 0.362, 23.72], [4.039, 1.74, 22.251], [9.227, 3.785, 18.185], [0.546, 6.988, 22.256], [9.226, 5.187, 19.663], [7.538, 3.174, 23.774], [7.311, 4.138, 19.63], [5.577, 3.925, 17.381], [0.477, 9.362, 19.997], [8.897, 7.111, 15.69], [9.288, 4.324, 23.351], [5.099, 9.626, 17.768], [5.783, 5.442, 19.65], [2.284, 0.327, 21.766], [9.217, 10.445, 19.666], [0.637, 6.688, 20.117], [7.626, 2.518, 18.299], [2.288, 4.323, 23.351], [2.22, 10.471, 19.724], [5.79, 2.855, 21.956], [0.525, 7.916, 18.525], [4.038, 5.615, 23.717], [0.536, 1.737, 22.249], [4.052, 8.423, 23.778], [7.754, 7.795, 18.122], [9.379, 6.536, 18.209], [5.791, 4.325, 23.345], [7.545, 8.424, 23.776], [5.796, 8.107, 21.954], [3.948, 7.962, 18.416], [0.554, 4.162, 19.85], [9.289, 5.584, 21.77], [2.319, 5.197, 19.677], [3.707, 1.706, 16.512], [9.299, 9.576, 23.347], [9.299, 8.105, 21.962], [4.165, 4.174, 19.685], [5.804, 6.847, 18.171], [0.543, 1.466, 20.113], [0.55, 8.42, 23.783], [2.289, 3.806, 18.028], [3.955, 2.552, 18.314], [0.448, 2.682, 18.345], [7.541, 1.74, 22.245], [5.798, 9.573, 23.346], [7.588, 6.685, 20.052], [3.92, 1.423, 20.05], [5.793, 0.331, 21.764], [7.537, 5.616, 23.723], [7.546, 6.99, 22.25], [4.042, 0.364, 23.719], [2.287, 2.852, 21.966], [9.294, 0.33, 21.759], [2.282, 5.579, 21.768], [9.021, 10.15, 15.177], [9.405, 9.046, 18.068], [3.974, 6.688, 20.085], [4.134, 8.064, 16.129], [0.54, 5.612, 23.728], [2.297, 9.573, 23.351], [7.546, 1.359, 20.119], [9.288, 2.858, 21.958], [4.468, 1.485, 14.885], [5.799, 1.578, 18.296], [6.847, 8.603, 16.304], [1.356, 6.698, 15.387], [2.31, 6.459, 18.026], [10.07, 5.771, 15.282], [9.278, 1.304, 18.276], [2.019, 0.75, 16.181], [5.231, 10.334, 15.034], [1.71, 9.583, 15.621], [2.506, 8.104, 14.967], [3.605, 4.882, 15.6], [7.887, 2.15, 16.233], [8.134, 8.545, 14.892], [2.215, 8.998, 18.238], [9.27, 1.505, 15.132], [1.131, 1.89, 12.197], [7.352, 9.35, 19.434], [5.437, 2.987, 14.533], [5.434, 4.563, 15.574], [2.036, 5.277, 16.484]]}, "structure_after_r2SCAN": {"cell_angstrom": [10.5, 10.5, 29.0], "elements": "Si O Si O O O O O O Si O O Si O O O Si O O O Si O O O Si O O O O O Si O Si Si Si Si Si Si O O O O O Si Si O O O Si O O Si O Si Si O O Si O Si O O O O Si O O O O O Si O O O O Hf O O O O Hf O O Hf O Hf Hf O O O O O Hf O Hf O Hf O Hf Hf Hf O Hf O Hf O Hf O Hf O O Hf O O Hf O Hf O O O O O O Hf Hf Hf Hf O O O O Hf O O O O O O O O O Hf O O Ga O O O O Ga O Ga O O Ga O O Ga O Te O O O Te Ga", "tags": "110101100111101110000000111110101111000111001001001010011001101110010001122221121222121211112112111212122211222112112211121112211222222211112212111111111111111111111", "positions_angstrom": [[8.63, 3.969, 12.523], [-0.101, 1.162, 16.351], [9.562, 9.841, 6.504], [2.221, 1.025, 14.382], [8.583, 8.67, 5.896], [9.984, 3.815, 11.632], [3.776, 2.871, 10.418], [3.155, 3.699, 8.059], [9.185, 4.072, 5.799], [3.549, 4.333, 11.093], [5.791, 1.372, 11.079], [3.632, 1.279, 12.372], [6.414, 7.863, 9.481], [2.905, 9.26, 7.792], [2.962, 8.368, 10.48], [6.231, 3.668, 9.95], [3.609, 9.239, 9.253], [1.441, 1.63, 7.495], [7.373, 2.01, 5.979], [2.531, 6.176, 7.509], [7.741, 3.559, 6.43], [5.068, 5.57, 7.789], [2.299, 7.861, 5.569], [6.284, 1.317, 8.25], [4.222, 1.402, 10.863], [1.16, 2.962, 9.765], [2.078, 9.78, 12.378], [4.923, 4.809, 11.839], [7.309, -0.008, 12.484], [8.574, 0.166, 7.521], [6.47, 9.069, 12.236], [7.752, 3.458, 8.086], [3.229, 8.637, 12.083], [7.036, 2.5, 9.158], [6.275, 4.986, 10.893], [7.305, 1.373, 11.628], [7.122, 0.737, 6.994], [2.515, 6.272, 5.892], [0.587, 4.054, 7.515], [4.818, 9.159, 12.177], [7.839, 2.519, 12.641], [3.387, 5.45, 9.921], [2.121, 0.061, 5.591], [1.067, 1.28, 5.926], [4.815, 8.59, 16.225], [4.037, 5.784, 5.415], [10.129, 0.573, 5.592], [3.724, 0.284, 9.812], [3.575, 5.255, 8.343], [0.416, 9.106, 7.016], [7.617, 4.986, 11.774], [7.108, 8.424, 6.595], [8.955, 4.473, 13.979], [5.492, 5.781, 6.228], [1.964, 9.177, 6.466], [6.995, 8.686, 10.743], [5.034, 8.536, 8.991], [1.657, 3.068, 8.231], [7.347, 8.009, 8.155], [0.933, 3.195, 11.343], [6.245, 6.349, 10.036], [6.373, 9.893, 6.436], [2.933, 7.498, 13.17], [2.144, 4.171, 11.901], [2.13, 0.819, 12.79], [0.985, 2.749, 5.217], [1.237, 5.369, 5.343], [8.045, 1.719, 10.203], [6.233, 7.219, 5.962], [6.572, 4.59, 5.902], [0.334, 4.105, 5.914], [6.948, 8.062, 13.382], [-0.075, 4.141, 16.377], [1.743, 7.182, 22.004], [-0.02, 2.248, 23.819], [3.492, 6.068, 22.29], [5.237, 4.662, 21.805], [1.58, 0.383, 18.181], [3.518, 8.496, 19.986], [6.996, -0.558, 23.756], [5.186, -0.734, 19.665], [3.488, 2.252, 23.817], [-0.014, -0.561, 23.761], [3.485, 0.817, 22.292], [8.766, 2.966, 18.238], [-0.008, 6.065, 22.297], [8.705, 4.362, 19.7], [6.984, 2.251, 23.815], [6.816, 3.295, 19.703], [5.097, 3.275, 17.581], [-0.053, 8.485, 20.05], [8.471, 6.685, 15.828], [8.734, 3.401, 23.392], [4.535, 8.897, 17.815], [5.266, 4.611, 19.64], [1.73, -0.595, 21.807], [8.676, 9.596, 19.696], [0.091, 5.804, 20.136], [7.128, 1.721, 18.371], [1.734, 3.4, 23.392], [1.693, 9.596, 19.742], [5.236, 1.933, 21.997], [-0.018, 7.082, 18.582], [3.484, 4.692, 23.758], [-0.018, 0.815, 22.29], [3.498, 7.5, 23.819], [7.234, 7.01, 18.08], [8.815, 5.729, 18.245], [5.237, 3.402, 23.386], [6.991, 7.501, 23.816], [5.242, 7.185, 21.995], [3.432, 7.16, 18.432], [0.015, 3.297, 19.98], [8.735, 4.661, 21.811], [1.78, 4.354, 19.704], [3.222, 1.098, 16.57], [8.745, 8.653, 23.388], [8.745, 7.183, 22.003], [3.632, 3.336, 19.789], [5.28, 6.062, 18.144], [-0.002, 0.551, 20.163], [-0.004, 7.498, 23.824], [1.721, 2.961, 18.162], [3.417, 1.762, 18.443], [-0.052, 1.827, 18.502], [6.987, 0.817, 22.286], [5.244, 8.65, 23.387], [7.02, 5.827, 20.085], [3.377, 0.547, 20.111], [5.239, -0.592, 21.805], [6.983, 4.694, 23.764], [6.992, 6.068, 22.291], [3.488, -0.558, 23.76], [1.733, 1.929, 22.007], [8.74, -0.592, 21.8], [1.728, 4.657, 21.809], [8.608, 9.684, 15.381], [8.89, 8.241, 18.127], [3.46, 5.842, 20.095], [3.672, 7.401, 16.082], [-0.014, 4.69, 23.769], [1.743, 8.65, 23.392], [7.015, 0.484, 20.166], [8.734, 1.935, 21.998], [4.054, 0.945, 14.969], [5.28, 0.825, 18.369], [6.347, 7.99, 16.33], [1.038, 6.211, 15.256], [1.843, 5.662, 18.051], [9.704, 5.436, 15.309], [8.747, 0.469, 18.305], [1.569, 0.216, 16.154], [4.756, 9.763, 15.134], [1.342, 9.098, 15.477], [2.167, 7.635, 14.847], [3.187, 4.16, 15.722], [7.41, 1.589, 16.292], [7.719, 8.116, 15.002], [1.665, 8.165, 18.238], [8.823, 1.012, 15.216], [1.004, 1.747, 12.103], [6.799, 8.517, 19.425], [5.099, 2.426, 14.743], [5.021, 3.968, 15.797], [1.595, 4.76, 16.384]]}, "run_times": ["melt and quench of 2 cells with the learned potential PET-MAD, 64 runs (165 atoms): 2,039 to 6,008 s each on 4 vCPUs (AMD EPYC, Intel Xeon).", "r²SCAN relaxation, 128 runs (165 atoms): 120 to 684 s each on 16 vCPUs (AMD EPYC, Intel Xeon).", "HSE06 single point, 4 runs (165 atoms): 611 to 783 s each on 16 vCPUs (AMD EPYC)."]}